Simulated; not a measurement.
{"formula": "RbAgMoCl6", "space_group": "P312", "property": "electric field gradients and quadrupole couplings", "method": {"name": "r²SCAN+U+rVV10 (U = 2.7 eV on Mo)", "program": "dft", "known_error": "In our tests on 74 crystals, none a known magnet or with a U, 83 quadrupole couplings lay typically 10% from the measured ones, but small ones can be far off, and in four salts with nearly degenerate d orbitals Fe's Mössbauer splittings were mostly 1.6 to 3 times too large."}, "notes": ["The gradients are for atoms at rest. Vzz is the tensor's principal value of largest size. A coupling is the size of eQVzz/h, for the isotope's tabulated quadrupole moment Q (Stone, IAEA, INDC(NDS)-0833, 2021).", "The gradients are those of the magnetic state, whose order, uneven filling of the orbitals or slight distortion can give a site a gradient or an asymmetry that the structure's symmetry forbids. Where it makes a site's atoms differ, the largest is given. An NQR line leaves out the hyperfine field of that order, which would split it.", "The remaining notes are on the crystal's structure and ground state.", "r²SCAN+U+rVV10 can choose the wrong magnetic order, or give one to a crystal that really has none."], "caution": "The crystal's structure or ground state is in some doubt; see the notes after the results.", "values": {"sites": {"Rb": {"Vzz_1e21_V_per_m2": -2.66, "asymmetry": 0.0, "isotope": "87Rb", "quadrupole_coupling_size_MHz": 8.59, "highest_NQR_line_MHz": 4.3}, "Ag": {"Vzz_1e21_V_per_m2": 2.57, "asymmetry": 0.0}, "Mo": {"Vzz_1e21_V_per_m2": 13.8, "asymmetry": 0.0, "isotope": "95Mo", "quadrupole_coupling_size_MHz": 7.34, "highest_NQR_line_MHz": 2.2}, "Cl": {"Vzz_1e21_V_per_m2": 10.9, "asymmetry": 0.64, "Vzz_axis": "towards a neighbouring Mo", "isotope": "35Cl", "quadrupole_coupling_size_MHz": 21.6, "highest_NQR_line_MHz": 11.5}}}, "structure": {"cell": {"a": 6.717, "c": 6.957}, "sites": [["Rb", "1a", 0, 0, 0], ["Ag", "1d", "1/3", "2/3", 0.5], ["Mo", "1f", "2/3", "1/3", 0.5], ["Cl", "6l", 0.3818, 0.0353, 0.7007]], "relaxed_in": "r²SCAN+U+rVV10 (U = 2.7 eV on Mo)", "starting_structure": "a calculated one from the Alexandria database"}, "ground_state": {"method": "r²SCAN+U+rVV10", "program": "dft", "energy_above_hull_meV_per_atom": 78, "magnetic_order": "ferromagnetic", "kind_of_order_is_decided_in_this_method": false}, "notes_on_the_results": {"notes": ["By Löwdin's projections, Cl's p orbital along the axis of Vzz holds 1.70 electrons, and the two across it 1.89 each on average. These counts move charge from anions to cations, so they compare only between sites with like neighbours, and to about 0.03 electron. In our tests an imbalance of under 0.2 electron followed the gradient poorly.", "The remaining notes are on the crystal's structure and ground state.", "The magnetic order is undecided, since the lowest states are too close to rank with confidence.", "The gap depends on the order: in r²SCAN+U+rVV10 and on the same k-points, another state, with opposed spins and no net moment, has a gap that is 0.06 eV wider.", "The electrons with a U may settle in several states, and this is the lowest that a search found in this cell.", "The gap in r²SCAN+U+rVV10 may be too narrow, but a U on Mo or W can also open a gap in a crystal that is really a metal."]}, "run_times": {"this_property": ["r²SCAN+U+rVV10 single point with electric field gradients (9 atoms, 150 k-points, spin-polarised): 80 s on 4 vCPUs (Intel Xeon).", "r²SCAN+U+rVV10 single point (9 atoms, 150 k-points, spin-polarised): 82 s on 4 vCPUs (Intel Xeon).", "Together these used 11 vCPU-minutes."]}}